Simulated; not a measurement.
{"formula": "AsTe", "space_group": "Fm-3m", "property": "shifts of the vibrations at Γ with pressure", "method": {"name": "harmonic modes at Γ, from force constants by displacements in r²SCAN+rVV10, in cells with 2% less and more volume, with the shape and atoms relaxed", "program": "The DFT code, with our own scripts for the modes and their slopes", "known_error": "In our only test on a metal, Sb, the slope was nearly twice the measured one, while in 14 insulators without moments, half of 62 measured slopes, all under 10 cm⁻¹ per GPa, were met within 0.4."}, "notes": ["A Grüneisen parameter is −d ln ν/d ln V, and a slope is that times the frequency over the bulk modulus, both at zero pressure and 0 K.", "In our tests, two codes' Grüneisen parameters differed by up to 0.15 for lines above 170 cm⁻¹, and mostly by up to 0.4 for those from 90 to 150, and none under 90 was compared. For a line near 90 cm⁻¹ that pressure softens fast, they were −5.9 and −4.4.", "The k-points can move a metal's low modes far: in our tests a denser mesh raised one by half in one metal, and made a large imaginary one real in another.", "The values leave out spin–orbit coupling.", "The remaining notes are on the crystal's structure and ground state.", "A real form can lie above another if it is made at high pressure or temperature. DFT can also misrank two forms, as r²SCAN puts rutile above anatase, and hcp Co above bcc."], "caution": "Some of these results are doubtful; see the notes after them.", "structure": {"cell": {"a": 5.875}, "sites": [["As", "4a", 0, 0, 0], ["Te", "4b", 0.5, 0.5, 0.5]], "relaxed_in": "r²SCAN+rVV10", "starting_structure": "a calculated one from the Materials Project"}, "values": {"highest_mode_slope_cm-1_per_GPa": 5.8, "highest_mode_gruneisen_parameter": 2.8, "least_gruneisen_parameter_of_modes_from_50_cm-1": 2.8, "modes": [{"frequency_cm-1": 147, "symmetry": "T1u", "allowed_in": "infrared", "gruneisen_parameter": 2.8, "slope_cm-1_per_GPa": 5.8, "kinetic_energy_and_motion": "As 63%, Te 37%"}], "bulk_modulus_GPa": 71}, "ground_state": {"method": "r²SCAN+rVV10", "program": "dft", "energy_above_hull_meV_per_atom": 125, "magnetic_order": "none"}, "notes_on_the_results": {"notes": ["If it's really a metal, free electrons largely hide the infrared lines.", "A separate calculation of its harmonic spectrum, by frozen waves, found no imaginary mode at its own wavevectors.", "The remaining notes are on the crystal's structure and ground state.", "Another structure of this formula, one built by analogy with a form of SbTe, in space group P-3m1, whose strongest bonds, judged by their lengths, form layers, lies 88 meV per atom below the crystal."]}, "run_times": {"this_property": ["r²SCAN+rVV10 relaxation in a fixed cell, 3 runs (2 atoms, 16×16×16 k-mesh, 1 step): 7 to 10 s each on 4 vCPUs (AMD EPYC), summing to 26 s.", "r²SCAN+rVV10 finite-difference Γ-point phonons with their ground state, 3 runs (2 atoms, 16×16×16 k-mesh): 12 to 14 s each on 16 vCPUs (AMD EPYC), summing to 40 s.", "Together these used 12 vCPU-minutes."]}}